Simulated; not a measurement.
{"formula": "AgNiTe2", "space_group": "R-3m", "property": "orbital make-up of the electronic states", "method": {"name": "r²SCAN, with Löwdin's projections of the states", "program": "our DFT code", "known_error": "In our tests on 61 crystals, our DFT code and VASP agreed within 0.05 eV on a centre and 1 point on a share nine times in ten, but another choice of orbitals often changes a share by 10 to 60% of itself, and typically moves a centre by 0.1 eV, or by 0.3 for an early metal's d and 0.7 for a metal's p."}, "notes": ["Our DFT code projects the states on free atoms' orbitals, made orthogonal by Löwdin's method, and our own script averages over energy, so counts and shares are approximate.", "A shell's centre is the mean energy of the middle 80% of its filled states, over all its element's atoms, and its marks are the means around their 10% and 90% points. Its count includes its share of the bonds, so a formally empty shell has one too.", "Energies are from the Fermi level, and states are counted down to −12 eV, or −17 for Te 5s and Te 5p. A shell may have gaps between its marks, so its centre is a mean and needn't be a level. Weight in a distant band can pull a mark far out, and the centre too.", "Densities of states are of both spins, and are converged to about 5%, except beside narrow peaks and in dips. Those at the Fermi level are averaged over about 0.1 eV, so beside a steep edge they take in its tail.", "The rest of the states lies in shells that aren't named, such as most elements' outer s, or in no orbital, as between the atoms. Most metals' empty p shells aren't projected on, so their neighbours' counts and shares take in part of that weight.", "These states are calculated without spin–orbit coupling, which would split Te 5p."], "caution": "The crystal's structure or ground state is in some doubt; see the notes after the results.", "structure": {"cell": {"a": 3.831, "c": 20.59}, "sites": [["Ag", "3a", 0, 0, 0], ["Ni", "3b", 0, 0, 0.5], ["Te", "6c", 0, 0, 0.2359]], "relaxed_in": "r²SCAN", "starting_structure": "a calculated one from the Alexandria database"}, "values": {"filled_shells": {"Ag 4d": {"electrons_per_atom": 9.9, "centre_eV": -4.58, "lower_mark_eV": -5.4, "upper_mark_eV": -3.3}, "Ni 3d": {"electrons_per_atom": 8.8, "centre_eV": -2.21, "lower_mark_eV": -3.8, "upper_mark_eV": -1.2}, "Te 5s": {"electrons_per_atom": 1.9, "centre_eV": -11.8, "lower_mark_eV": -12.9, "upper_mark_eV": -7.7}, "Te 5p": {"electrons_per_atom": 4.4, "centre_eV": -3.54, "lower_mark_eV": -5.9, "upper_mark_eV": -0.8}}, "states_at_the_fermi_level_per_eV_per_atom": 0.51, "mean_states_per_eV_per_atom_in_ranges_from_the_fermi_level": {"−1.5 to 0 eV": 0.56, "−0.3 to 0 eV": 0.48, "0 to 0.3 eV": 0.53, "0 to 1.5 eV": 0.49}, "shares_at_the_fermi_level_percent": {"Te 5p": 54, "Ni 3d": 32, "Ag 4d": 3, "Te 5s": 2, "the rest": 9}, "states_at_the_fermi_level_per_eV_per_atom_of_its_element": {"Ag 4d": 0.056, "Ni 3d": 0.65, "Te 5s": 0.025, "Te 5p": 0.55}}, "ground_state": {"method": "r²SCAN", "program": "our DFT code", "energy_above_hull_meV_per_atom": 88, "magnetic_order": "ferromagnetic", "kind_of_order_is_decided_in_this_method": false}, "notes_on_the_results": {"notes": ["Within 1.5 eV of the Fermi level the density of states, per eV and atom and averaged over about 0.1 eV, is highest (1.30) at the lower end of that range. Within 1.5 eV of the Fermi level it is lowest (0.31) at the upper end of that range.", "The remaining notes are on the crystal's structure and ground state.", "The magnetic order is undecided, since the lowest states are too close to rank with confidence. DFT often gives a metal weak moments that the real one lacks, so this one's may not be real."]}, "run_times": {"this_property": ["Our DFT code, r²SCAN single point with density of states, 2 runs (4 atoms, 20×20×20 k-mesh for the density of states, spin-polarised): 42 s (16×16×16 k-mesh) and 56 s (11×11×11 k-mesh) on 16 vCPUs."]}}